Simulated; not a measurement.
{"material": "amorphous SiO₂", "defect": "Sc in place of Si", "method": "These results are calculated by density functional theory, in the hybrid HSE06 unless a key names another functional. The film is modelled by 6 periodic cells, with no surface, which were chosen from 12 for a low energy, a wide gap and few dangling bonds. First the learned potential PET-MAD-S 1.6 quenched them from the melt at about 80 K/ps, with springs to keep hot anions from pairing. r²SCAN then aged each by keeping whichever of over 100 local disturbances lowered it, and r²SCAN+rVV10 relaxed it to zero stress. Plain r²SCAN then relaxed its atoms once more. Each site is a random Si atom of a cell. The film only relaxes about the defect, and isn't melted or annealed with it, so an impurity that was there during growth may be bonded otherwise. Our plane-wave PAW DFT code relaxed each charge at fixed volume and spin, first in r²SCAN (500 eV) from distorted starts and from the neighbouring charges' structures, and then in HSE06 (450 eV) from the best of those, at the k-point (¼, ¼, ¼), with Γ too for the band edges. Spin–orbit coupling and zero-point motion are left out. Charged cells have Kumagai and Oba's correction, and vertical levels that of Gake et al., both in our own code, with the film's dielectric constants from perturbation theory in r²SCAN, at Γ in one to three of its cells.", "known_error": "In our tests, mostly on vacancies, H and main-group guests in oxides and nitrides, a site's thermodynamic level in HSE06 moved by 0.05 eV in VASP at the same structures (root mean square), by 0.2 in a cell four times as large, and by 0.2 with 60% more starts, which moved a mean of six sites by 0.1. Most hardly moved, and a few by 1 eV or more. Those starts moved HSE06's vertical levels by 0.4 eV, and formation energies in both HSE06 and r²SCAN by 0.2, apart from two sites in Si₃N₄. Where we compared them, HSE06's gaps of such cells lay from about 1.5 eV under measured ones (SiO₂ and AlN) to about 1 over (Nb₂O₅), so whether a level near an edge is in a real film's gap isn't settled.", "check_against_measurements": "In HSE06, eleven vertical levels in amorphous oxides were 0.9 eV from measured absorption, photoemission and detrapping energies (root mean square), which misses our bar of 0.6, though an absorption also has the attraction that these leave out. The error in a change was 1.2 eV, against 2.1 for predicting none. HSE06's thermodynamic levels in two silicate glasses failed against redox potentials in melts: under 80% of pairs were in order, and changes were worse than predicting none. A melt compensates each charge and these cells don't, and the errors follow the defect's charge, by about 1 eV for each unit.", "warnings": ["Some of these results are doubtful; see the notes after them."], "definitions": "A level is the Fermi level at which two relaxed charges are equal in energy, whatever barrier lies between them. A vertical level keeps the atoms of its first charge, and has no attraction between electron and hole. Each method's edges are its own highest filled and lowest empty levels of the same cell with nothing added. They can be tail states, and they and the film's own traps can lie on the miscoordinated atoms that a fast quench leaves. U is the level at which a charge gains an electron less that at which it loses one. It is given only at sites where every carrier is on or beside the defect, and the spin on the Sc changes in both steps with no bond between anions made or broken, so its mean needn't be the difference of the mean levels. A carrier counts as spread if under about half of it lies in a sphere of 15 atoms' volume. So small a cell can't hold a shallow, hydrogen-like state. A state with no unpaired electron is spin-restricted. Each method has its own state of each charge, which is the lowest that it found, except that one with a spread carrier has to be 0.7 eV lower to count, and one with a carrier trapped elsewhere 0.5 eV. Charges that weren't tried can be lower, as the film itself can trap further carriers. A bond is any contact within 0.45 Å of the covalent radii's sum that no third atom bridges at over 80°. Formation energies have the Fermi level at the method's own valence edge, and exchange atoms with hcp Sc and Si. They leave out what the glass itself gained, where undoing the defect shows a gain. If the Sc held all the change, its formal valence would be the charge plus 4. An atom's spin or share is that in its Voronoi cell.", "charges_tried": ["0", "−1"], "site": "1 of 6", "place_angstrom": [9.83, 5.47, 10.72], "bonds_of_the_Si_that_was_there_in_r2scan": "O at 1.61, O at 1.61, O at 1.63, O at 1.63 Å", "the_host_cells_atoms_by_number_of_bonds_in_r2scan": {"O": {"2": 72}, "Si": {"4": 36}}, "structure_before_relaxing_made_from_the_r2scan_host": {"lattice_angstrom": [[11.376, -0.183, 0.083], [-0.183, 11.779, 0.377], [0.083, 0.377, 11.96]], "positions_angstrom": {"O1": [1.97, 9.82, 11.91], "O2": [2.3, 9.64, 4.19], "O3": [10.48, 2.21, 10.49], "O4": [1.3, 4.61, 3.98], "O5": [5.87, 3.27, 6.01], "O6": [4.55, 8.43, 3.78], "O7": [4.61, 11.02, 4.01], "O8": [11.03, 9.3, 10.87], "O9": [1.16, 7.24, 3.78], "O10": [1.61, 10.75, 9.49], "O11": [3.93, 6.27, 11.7], "O12": [4.97, 10.13, 6.44], "O13": [10.45, 5.49, 7.13], "O14": [9.49, 6.19, 12.12], "O15": [6.29, 6.56, 4.25], "O16": [8.74, 8.62, 4.32], "O17": [3.85, 6.69, 9.14], "O18": [0.23, 9.35, 2.57], "O19": [5.28, 1.68, 1.22], "O20": [6.49, 10.69, 10.13], "O21": [9.2, 9.83, 6.56], "O22": [8.81, 4.47, 2.39], "O23": [4.32, 10.02, 8.95], "O24": [0.41, 2.1, 4.07], "O25": [6.4, 5.69, 6.76], "O26": [2.71, 11.08, 7.15], "O27": [5.01, 6.68, 1.91], "O28": [6.47, 3.86, 8.61], "O29": [10.86, 10.85, 0.69], "O30": [0.01, 9.15, 5.22], "O31": [6.12, 5.9, 10.27], "O32": [1.33, 6.48, 8.06], "O33": [1.57, 1.25, 7.79], "O34": [4.58, 4.18, 1.63], "O35": [8.68, 10.7, 11.4], "O36": [2.53, 0.57, 12.23], "O37": [7.26, 2.81, 3.79], "O38": [0.4, 1.68, 1.44], "O39": [8.39, 0.94, 9.36], "O40": [8.34, 3.88, 6.79], "O41": [9.13, 7.06, 2.36], "O42": [0.98, 3.34, 6.29], "O43": [11.14, 4.56, 11.08], "O44": [3.51, 9.99, 1.9], "O45": [5.22, 8.38, 10.73], "O46": [10.27, 3.97, 5.01], "O47": [10.62, 11.44, 3.35], "O48": [2.98, 8.46, 7.41], "O49": [6.85, 8.41, 2.46], "O50": [8.49, 4.7, 10.19], "O51": [8.59, 6.02, 5.35], "O52": [1.84, 8.19, 9.87], "O53": [10.85, 8.11, 7.69], "O54": [10.34, 6.46, 9.56], "O55": [6.0, 0.86, 5.24], "O56": [10.48, 1.89, 7.87], "O57": [2.49, 5.82, 1.98], "O58": [6.36, 3.37, 11.1], "O59": [7.77, 2.43, 1.17], "O60": [2.82, 2.29, 1.79], "O61": [9.56, 1.97, 2.91], "O62": [0.11, 10.85, 7.28], "O63": [9.08, 9.69, 2.03], "O64": [10.58, 11.65, 9.97], "O65": [0.95, 3.55, 8.92], "O66": [7.04, 0.82, 11.59], "O67": [11.23, 5.51, 2.11], "O68": [4.67, 2.54, 3.69], "O69": [4.29, 10.86, 11.42], "O70": [7.08, 10.49, 5.05], "O71": [1.66, 2.88, 11.32], "O72": [7.17, 8.11, 6.27], "Si73": [8.43, 8.43, 2.76], "Si74": [10.99, 1.27, 2.9], "Si75": [2.52, 7.44, 8.6], "Si76": [10.29, 10.69, 11.25], "Si77": [1.83, 1.63, 0.7], "Si78": [5.08, 9.95, 10.34], "Si79": [6.75, 4.14, 7.05], "Si80": [5.96, 2.37, 4.67], "Si81": [9.43, 4.84, 6.08], "Si82": [3.73, 9.78, 3.46], "Si83": [5.6, 11.08, 5.29], "Si84": [8.33, 2.94, 2.59], "Si85": [7.11, 6.62, 5.65], "Si86": [11.09, 6.58, 8.14], "Si87": [2.96, 10.51, 0.49], "Si88": [1.41, 11.43, 8.04], "Si89": [4.35, 2.66, 2.11], "Si90": [10.75, 9.39, 6.72], "Si91": [0.4, 3.38, 10.44], "Si92": [3.75, 9.9, 7.46], "Si93": [4.8, 6.82, 10.46], "Si94": [0.4, 3.55, 4.8], "Si95": [1.25, 9.54, 10.5], "Si96": [0.92, 8.83, 3.95], "Si97": [9.98, 1.26, 9.28], "Si98": [6.57, 1.88, 0.26], "Si99": [9.66, 5.68, 1.75], "Si100": [1.19, 5.85, 2.94], "Si101": [0.66, 2.57, 7.66], "Si102": [8.03, 9.31, 5.59], "Si103": [5.67, 7.51, 3.1], "Si104": [7.53, 11.69, 10.82], "Si105": [10.56, 10.31, 2.19], "Si106": [3.94, 5.63, 1.33], "Si107": [6.88, 4.48, 10.05], "Sc108": [9.83, 5.47, 10.72]}}, "gap_in_hse06_ev": 7.56, "gap_in_r2scan_ev": 6.42, "levels": [{"charges": "0/−1", "above_valence_edge_in_hse06_ev": 2.25, "below_conduction_edge_in_hse06_ev": 5.31, "above_valence_edge_in_r2scan_ev": 1.52, "notes_on_hse06": ["Here the spin changes on the atoms beside the Sc, and hardly on the Sc itself."]}], "vertical_levels": [{"from_charge": "0", "to_charge": "−1", "above_valence_edge_in_hse06_ev": 4.22, "below_conduction_edge_in_hse06_ev": 3.34}, {"from_charge": "−1", "to_charge": "0", "above_valence_edge_in_hse06_ev": 0.91, "below_conduction_edge_in_hse06_ev": 6.65}], "states_in_hse06": [{"charge": "0", "unpaired_electrons": 1, "carriers": "on or beside the defect", "lowest_of_the_charges_tried_at_fermi_levels": "below 2.25 eV", "formation_energy_in_r2scan_ev": 1.46, "bonds_of_the_added_Sc": "O at 1.87, O at 1.92, O at 1.99, O at 2.19, O at 2.28 Å", "atoms_with_most_spin": [{"atom": "O43", "spin": 0.52, "from_the_added_atom_angstrom": 2.2, "bonds": "Si at 1.62, Sc at 2.19 Å"}, {"atom": "O54", "spin": 0.44, "from_the_added_atom_angstrom": 2.0, "bonds": "Si at 1.62, Sc at 1.99 Å"}], "other_minima": [{"uncorrected_energy_over_this_in_hse06_ev": 0.64, "unpaired_electrons": 1}], "unpaired_electrons_tried_in_either_method": [1], "starts": {"HSE06": 3, "r²SCAN": 9}, "largest_force_ev_per_angstrom": 0.023, "relaxed_positions_of_atoms_that_moved_over_0.15_angstrom": {"O1": [2.03, 9.68, 11.82], "O3": [10.6, 2.86, 10.41], "O5": [5.8, 3.37, 5.87], "O7": [4.72, 10.91, 3.9], "O8": [11.06, 9.53, 10.7], "O9": [1.21, 7.26, 3.94], "O10": [1.75, 10.94, 9.56], "O11": [3.91, 6.58, 11.81], "O13": [10.49, 5.28, 7.23], "O14": [9.42, 5.86, 12.35], "O18": [0.15, 9.28, 2.71], "O20": [6.56, 10.87, 10.14], "O22": [8.84, 4.44, 2.71], "O23": [4.43, 10.13, 8.88], "O24": [0.26, 2.16, 3.94], "O26": [2.68, 10.94, 7.09], "O27": [5.09, 6.43, 2.09], "O28": [6.05, 3.79, 8.49], "O29": [10.92, 10.74, 0.81], "O30": [0.1, 9.2, 5.35], "O31": [5.93, 5.8, 10.3], "O32": [1.46, 6.5, 7.78], "O33": [1.59, 1.18, 7.55], "O34": [4.3, 4.11, 1.4], "O35": [8.78, 10.82, 11.36], "O36": [2.52, 0.42, 12.21], "O37": [7.21, 2.66, 3.72], "O39": [8.52, 1.18, 9.54], "O43": [11.99, 4.9, 10.93], "O44": [3.52, 9.85, 1.85], "O45": [5.36, 8.42, 10.59], "O48": [3.22, 8.4, 7.33], "O50": [8.16, 4.48, 9.9], "O51": [8.63, 6.06, 5.55], "O52": [1.72, 8.33, 9.56], "O53": [10.7, 7.91, 7.64], "O54": [10.81, 6.24, 9.61], "O55": [5.84, 0.9, 5.17], "O56": [10.58, 2.02, 7.97], "O58": [6.07, 3.23, 10.99], "O59": [7.63, 2.77, 1.07], "O60": [2.77, 2.07, 1.84], "O61": [9.45, 1.86, 2.62], "O62": [0.1, 10.65, 7.56], "O64": [10.77, 12.13, 10.36], "O65": [1.33, 3.45, 8.8], "O66": [7.14, 0.89, 11.71], "O67": [11.19, 5.62, 2.27], "O68": [4.6, 2.68, 3.63], "O71": [1.82, 2.76, 11.29], "Si76": [10.38, 10.86, 11.31], "Si77": [1.83, 1.48, 0.68], "Si79": [6.6, 4.15, 7.03], "Si86": [11.23, 6.45, 8.05], "Si91": [0.84, 3.57, 10.32], "Si97": [10.08, 1.6, 9.45], "Si99": [9.61, 5.64, 1.93], "Si104": [7.61, 11.83, 10.88], "Si107": [6.57, 4.35, 9.93], "Sc108": [9.81, 4.97, 10.75]}}, {"charge": "−1", "unpaired_electrons": 0, "lowest_of_the_charges_tried_at_fermi_levels": "above 2.25 eV", "formation_energy_in_r2scan_ev": 2.98, "correction_included_in_hse06_ev": 0.35, "bonds_of_the_added_Sc": "O at 1.91, O at 1.93, O at 1.99, O at 2.04, O at 2.60 Å", "unpaired_electrons_tried_in_either_method": [0], "starts": {"HSE06": 1, "r²SCAN": 7}, "largest_force_ev_per_angstrom": 0.02, "relaxed_positions_of_atoms_that_moved_over_0.15_angstrom": {"O1": [1.99, 9.67, 11.87], "O3": [10.54, 2.7, 10.45], "O5": [5.78, 3.36, 5.92], "O7": [4.74, 10.92, 3.86], "O8": [11.02, 9.48, 10.76], "O9": [1.12, 7.29, 3.92], "O10": [1.71, 10.9, 9.59], "O11": [3.89, 6.57, 11.82], "O13": [10.5, 5.24, 7.27], "O14": [9.39, 6.0, 12.36], "O15": [6.44, 6.56, 4.34], "O20": [6.51, 10.85, 10.14], "O22": [8.85, 4.42, 2.69], "O23": [4.42, 10.1, 8.86], "O24": [0.29, 2.15, 3.98], "O27": [5.11, 6.43, 2.08], "O28": [6.11, 3.83, 8.53], "O30": [0.09, 9.46, 5.17], "O31": [5.95, 5.82, 10.32], "O32": [1.38, 6.49, 7.9], "O33": [1.54, 1.18, 7.61], "O34": [4.3, 4.12, 1.41], "O36": [2.53, 0.34, 12.41], "O39": [8.46, 1.15, 9.49], "O41": [9.15, 7.0, 2.59], "O43": [11.88, 4.71, 11.12], "O44": [3.63, 9.71, 1.81], "O45": [5.32, 8.42, 10.61], "O48": [3.13, 8.39, 7.36], "O50": [8.23, 4.51, 9.98], "O51": [8.67, 6.07, 5.59], "O52": [1.74, 8.31, 9.65], "O53": [10.78, 7.88, 7.27], "O54": [10.49, 6.6, 9.49], "O55": [5.79, 0.9, 5.18], "O56": [10.52, 2.02, 7.94], "O57": [2.5, 5.94, 2.14], "O58": [6.11, 3.27, 11.02], "O59": [7.63, 2.7, 1.12], "O60": [2.77, 2.1, 1.84], "O61": [9.44, 1.85, 2.71], "O62": [0.09, 10.64, 7.55], "O64": [10.68, 12.01, 10.2], "O65": [1.25, 3.43, 8.88], "O68": [4.6, 2.69, 3.63], "O70": [7.11, 10.62, 5.16], "O71": [1.81, 2.54, 11.25], "Si76": [10.33, 10.84, 11.26], "Si77": [1.83, 1.43, 0.71], "Si81": [9.39, 4.76, 6.21], "Si82": [3.83, 9.66, 3.4], "Si85": [7.18, 6.67, 5.78], "Si87": [2.99, 10.34, 0.49], "Si91": [0.75, 3.48, 10.44], "Si97": [10.02, 1.56, 9.41], "Si99": [9.64, 5.63, 1.93], "Si107": [6.66, 4.39, 9.97], "Sc108": [9.94, 5.21, 10.71]}}], "notes_on_the_results": {"warnings": ["HSE06 often shares a hole between two O in silica, as at five of our six sites of Al there, where spin resonance finds it on one."]}}